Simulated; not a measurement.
{"formula": "BaLaMnO4", "space_group": "I4mm", "property": "relaxed structure and formation energy", "method": {"name": "r²SCAN+U (U = 1.7 eV on Mn)", "program": "dft", "known_error": "On oxides and halides with a U in our tests, it missed measured formation enthalpies by 0.03 eV per atom and volumes by 1% on average. Its competing phases and elements may have used any of our builds. Put on one zero, their energies agreed within 0.13 meV per atom in nine of ten, but about one magnetic run in fifty ended in another state."}, "notes": ["A learned potential took the relaxation's first steps, and DFT finished it. No distortion of lower symmetry was looked for, except any that an order of spins or orbitals brings, so the crystal may be unstable against one.", "The hull is built from a list of measured and predicted phases of these elements, in the same method. Most of those were relaxed by a learned potential and then loosely by DFT, which in a few left the potential's cell as it was.", "The energies of the metals with a U, and of O₂, F₂ and Cl₂, each have a shift that is fitted to measured formation enthalpies.", "The states at the Fermi level are averaged over about 0.1 eV.", "A label such as O1 counts that element's sites, in the structure's order.", "The formation energy is relative to bcc Ba, double hcp La, Mn's fitted energy and O₂'s fitted energy.", "r²SCAN+U can choose the wrong magnetic order, or give one to a crystal that really has none."], "caution": "Some of these results are doubtful; see the notes after them.", "values": {"formation_energy_eV_per_atom": -2.972, "energy_above_hull_meV_per_atom": 36, "band_gap_eV": 0.0, "states_at_fermi_level_per_eV_per_atom": 0.16, "unenhanced_sommerfeld_coefficient_mJ_per_K2_per_mol_of_atoms": 0.37, "density_g_per_cm3": 6.49, "volume_Å3_per_atom": 14.44, "magnetic_order": "ferromagnetic", "kind_of_order_is_decided_in_this_method": false, "net_moment_μB_per_formula_unit": 4.0, "dimensions_of_bonding": 3, "is_polar": true, "nearest_neighbours_Å": {"Mn–O": 1.95, "La–O": 2.33, "Ba–O": 2.58}, "neighbours": {"Ba": "9 O (1 at 2.58, 4 at 2.80 and 4 at 2.84 Å)", "La": "9 O (1 at 2.33, 4 at 2.62 and 4 at 2.77 Å)", "Mn": "6 O (4 at 1.95, 1 at 2.08 and 1 at 2.50 Å) [MnO₆ octahedron, uneven bonds]", "O1": "1 La at 2.33 Å, 1 Mn at 2.50 Å and 4 Ba at 2.80 Å", "O2": "1 Mn at 2.08 Å, 1 Ba at 2.58 Å and 4 La at 2.77 Å", "O3": "2 Mn at 1.95 Å (176° apart), 2 La at 2.62 Å and 2 Ba at 2.84 Å"}, "shortest_distances_of_other_pairs_Å": {"La–Mn": 3.3, "Ba–Mn": 3.4, "Ba–La": 3.82, "Ba–Ba": 3.9, "La–La": 3.9, "Mn–Mn": 3.9}, "lowest_mixture_of_other_formulas": [{"formula": "Ba2La2Mn4O11", "space_group": "Cmmm", "share_of_atoms": 0.452, "formation_energy_eV_per_atom": -2.822, "structure_is_from": "the Materials Project"}, {"formula": "Ba4Mn2O7", "space_group": "Cmce", "share_of_atoms": 0.309, "formation_energy_eV_per_atom": -2.684, "structure_is_by_analogy": true}, {"formula": "La2O3", "space_group": "P-3m1", "share_of_atoms": 0.238, "formation_energy_eV_per_atom": -3.771, "structure_is_from": "the Materials Project"}], "energy_above_that_mixture_meV_per_atom": 33}, "structure": {"cell": {"a": 3.896, "c": 13.317}, "sites": [["Ba", "2a", 0, 0, 0], ["La", "2a", 0, 0, 0.2868], ["Mn", "2a", 0, 0, 0.65], ["O", "2a", 0, 0, 0.4621], ["O", "2a", 0, 0, 0.8063], ["O", "4b", 0, 0.5, 0.1556]], "relaxed_in": "r²SCAN+U (U = 1.7 eV on Mn)", "before_relaxation": {"source": "a calculated one from the Alexandria database", "space_group": "I4mm", "cell": {"a": 3.994, "c": 13.069}, "sites": [["Ba", "2a", 0, 0, 0], ["La", "2a", 0, 0, 0.2839], ["Mn", "2a", 0, 0, 0.6477], ["O", "2a", 0, 0, 0.4646], ["O", "2a", 0, 0, 0.8047], ["O", "4b", 0, 0.5, 0.1559]]}}, "notes_on_the_results": {"notes": ["Through its 9 O, Ba shares faces with 4 Ba, 1 La and 4 Mn, edges with 4 La, and corners with 4 Ba, 4 La and 1 Mn. Through its 9 O, La shares faces with 1 Ba, 4 La and 4 Mn, edges with 4 Ba, and corners with 4 Ba, 4 La and 1 Mn. Through its 6 O, Mn shares faces with 4 Ba and 4 La, and corners with 1 Ba, 1 La and 4 Mn (Mn–O–Mn 176°).", "The crystal lies 36 meV per atom above another structure of this formula, one built by analogy with a form of BaLaGaO₄, in space group Pnma. That structure has a formation energy of −3.008 eV per atom and 14.7 Å³ per atom, and is listed with 28 atoms in its primitive cell. On its own mesh of k-points, that structure's gap is 1.9 eV in r²SCAN+U (a full calculation may find another magnetic order, and a gap that differs by about 1 eV).", "The magnetic order is undecided, since the lowest states are too close to rank with confidence.", "The Mn ions lie on a symmetry axis and, by a rough count from the net moment, may have their d level partly filled, and no run started from a Jahn–Teller distortion that alternates from ion to ion. So r²SCAN+U could have missed a gap that needs such a distortion, or an order of the orbitals or charges.", "Occupations of the d shells' natural orbitals, out of 1 for each spin, with U = 1.7 eV on Mn: Mn, majority 1.00 × 2, 0.99, 0.90, 0.61 and minority 0.21, 0.16, 0.09, 0.07 × 2.", "The electrons with a U may settle in several states, and this is the lowest that a search found in this cell.", "Its electrons could fill whole bands, but these overlap the next by at least 1.25 eV.", "The crystal comes out as a metal with its U, which suits insulators: a U favours moments, and an order of charges or orbitals that would open a gap can be missed."]}, "run_times": {"relaxation_and_ground_state": ["The learned potential PET-OMat, first guess at the structure, which DFT may not use (7 atoms): 7 s on 4 vCPUs (AMD EPYC).", "r²SCAN+U single point, 12 runs (spin-polarised): from 8 s (7 atoms, 75 k-points, light settings) to 30 s (7 atoms, 1,024 k-points) on 4 vCPUs (AMD EPYC), summing to 3.1 min.", "r²SCAN+U single point, 4 runs (spin-polarised): from 11 s (14 atoms, 144 k-points, light settings) to 84 s (14 atoms, 512 k-points) on 16 vCPUs (AMD EPYC), summing to 2.4 min.", "r²SCAN+U search for the lowest filling of the orbitals, 2 runs (7 atoms, 32 k-points, spin-polarised, light settings): 7 to 8 s each on 4 vCPUs (AMD EPYC).", "r²SCAN+U relaxation, 4 runs (spin-polarised, 7 steps): from 16 s (7 atoms, 400 k-points) to 26 s (7 atoms, 1,024 k-points) on 16 vCPUs (AMD EPYC), summing to 87 s.", "r²SCAN+U single point with band energies (7 atoms, 1,024 k-points, bands at 210 k-points, spin-polarised): 20 s on 16 vCPUs (AMD EPYC).", "r²SCAN+U single point with band energies, 2 runs (7 atoms, 1,024 k-points, spin-polarised): 27 s (bands at 14 k-points) and 30 s (bands at 10 k-points) on 4 vCPUs (AMD EPYC).", "Together these used 84 vCPU-minutes."]}}